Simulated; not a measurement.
{"material": "amorphous La₀.₆Ga₀.₄O₁.₅ on 4H-SiC", "family": "amorphous insulators on GaN and silicon carbide", "design": {"channel": "4H-SiC", "host": "La", "guest": "Ga", "share": 0.4, "nitrogen": 0}, "what": "band alignment of amorphous La₀.₆Ga₀.₄O₁.₅ on 4H-SiC(0001)", "method": "The line-up is the mean of 10 stacks in r²SCAN, and the insulator's edges are the median of 6 vibrating cells in dielectric-dependent PBE0. All were quenched with the learned potential PET-MAD. The channel's edges are HSE06's, with spin–orbit coupling. The code is our DFT code, but for the channel's lattice and spin–orbit shift and the permittivity, which are VASP's. The interfaces are abrupt, with no interlayer. A stack has a gap if r²SCAN gives it over 0.3 eV at its one k-point. The others are averaged in, and the barriers are unsound if they are the majority. The optical permittivity is from r²SCAN in VASP.", "check_against_measurements": {"summary": "Barriers for holes were compared with 18 photoemission values from three groups, mostly of simple oxides on GaN. A change of insulator within one group's values was 0.63 eV off, against 1.03 eV for predicting no change, but among the metal oxides alone it was hardly better than predicting no change. Barriers for electrons failed the same check (1.6 eV off, no better than no change), and oxynitrides, the interface's own dipole and the other properties are unchecked.", "properties": {"barrier for holes": {"bar": "missed, with an error in a change of 0.63 eV, where 0.5 was allowed and predicting no change gives 1.03", "least_change_taken_as_resolved": "0.65 eV"}}, "failed": {"barrier for electrons": "an error in a change of 1.63 eV, against a bar of 0.50 and 1.60 for predicting no change"}}, "known_limit": "Against 12 measured cases on GaN and SiC, ten of this method's conduction edges were within about 0.8 eV, as often high as low. MgO's was about 3 eV too low, and that of an oxide of Al and Ti 1.5 eV too high. So a change in the barrier for electrons between insulators was no better than predicting none.", "caveats": ["By our own rule, a cell is partly crystallised if its cations' strongest Bragg peak is over half a perfect crystal's. Glassy ones have 0.15 to 0.4 of it, and some lie between.", "The hybrid's gaps of these glasses can miss those of real films by about 2 eV either way. Silica's is 9.9 eV against a measured 8.9 (Afanas'ev and Stesmans, 2000), and MgO's barriers on GaN are 2.3 eV for holes and 0.1 for electrons, against a measured 1.2 and 2.8 (Supardan and colleagues, 2019)."], "percent_of_stacks_with_a_gap": 90.0, "channel_gap_ev": 3.137, "values": {"electron_barrier_ev": 0.295, "hole_barrier_ev": 1.928, "insulator_gap_ev": 5.36, "density_g_cm3": 5.566, "optical_permittivity": 3.756}, "standard_errors_of_sampling": {"electron_barrier_ev": 0.149, "hole_barrier_ev": 0.155, "insulator_gap_ev": 0.086, "density_g_cm3": 0.041, "optical_permittivity": 0.03}, "partly_crystallised_but_counted_with_the_rest": {"stacks": "0 of 10", "cells_of_the_glass": "0 of 6"}, "definitions": "The barrier for holes is the channel's valence edge less the insulator's, and that for electrons is the insulator's conduction edge less the channel's. By our own rule, the glass's valence edge passes over one filled level for every 20 anions, which in oxides usually puts it 0.2 to 0.7 eV under the highest, and with nitrogen can put it further. Its conduction edge passes over up to as many empty levels that are spread over fewer than ten atoms.", "run_times": ["r²SCAN and HSE06 on the channel's crystal in our DFT code (8 atoms): 8 s on 16 vCPUs (Intel Xeon).", "melt, quench and vibrations of the glass with PET-MAD, 6 runs (100 atoms): 925 to 2,149 s each on 4 vCPUs (AMD EPYC, Intel Xeon).", "r²SCAN relaxation of the glass in our DFT code, 6 runs (100 atoms): 144 to 600 s each on 16 vCPUs (AMD EPYC).", "levels of the glass in our DFT code, once with HSE06 and twice with dielectric-dependent PBE0, 6 runs (100 atoms): 343 to 1,923 s each on 16 vCPUs (AMD EPYC, Intel Xeon).", "melt and quench of the insulator on the channel with PET-MAD, 10 runs (275 atoms): 836 to 1,544 s each on 16 vCPUs (AMD EPYC, Intel Xeon).", "r²SCAN relaxation of the stack in our DFT code, 10 runs (371 atoms): 251 to 523 s each on 16 vCPUs (AMD EPYC, Intel Xeon)."]}